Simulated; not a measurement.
{"material": "amorphous Si₀.₆B₀.₄N₁.₂ on 4H-SiC", "family": "amorphous insulators on GaN and silicon carbide", "design": {"channel": "4H-SiC", "host": "Si", "guest": "B", "share": 0.4, "nitrogen": 1}, "method": "Our DFT code. PAW at 500 eV. The learned potential PET-MAD quenches ten periodic stacks of the insulator and the channel, and six cells of the glass alone, and r²SCAN then relaxes them, the stacks for up to about eight steps. The stacks line up the two sides' potentials. The glass's edges are medians over its cells, from PBE0 with 1/ε∞ of exact exchange, in a snapshot of PET-MAD's zero-point and 300 K vibrations, and the channel's from HSE06 with spin–orbit coupling. By our own rule, each edge of the glass lies beyond a tail of a few levels. VASP's r²SCAN gives ε∞, the channel's lattice and its spin–orbit shift.", "check_against_measurements": {"summary": "Barriers for holes were compared with 18 photoemission values from three groups, mostly of simple oxides on GaN. A change of insulator within one group's values was 0.63 eV off, against 1.03 eV for predicting no change, but among the metal oxides alone it was hardly better than predicting no change. Barriers for electrons failed the same check (1.6 eV off, no better than no change), and oxynitrides, the interface's own dipole and the other properties are unchecked.", "properties": {"barrier for holes": {"bar": "missed, with an error in a change of 0.63 eV, where 0.5 was allowed and predicting no change gives 1.03", "least_change_taken_as_resolved": "0.65 eV"}}, "failed": {"barrier for electrons": "an error in a change of 1.63 eV, against a bar of 0.50 and 1.60 for predicting no change"}}, "known_limit": "Against 12 measured cases on GaN and SiC, ten of this method's conduction edges were within about 0.8 eV, as often high as low. MgO's was about 3 eV too low, and that of an oxide of Al and Ti 1.5 eV too high. So a change in the barrier for electrons between insulators was no better than predicting none.", "no_result": "Only 1 of the 6 cells of the glass could be calculated.", "run_times": ["r²SCAN and HSE06 on the channel's crystal in our DFT code (8 atoms): 8 s on 16 vCPUs (Intel Xeon).", "melt, quench and vibrations of the glass with PET-MAD, 6 runs (143 atoms): 1,074 to 4,580 s each on 4 vCPUs (AMD EPYC, Intel Xeon).", "r²SCAN relaxation of the glass in our DFT code (143 atoms): 211 s on 16 vCPUs (Intel Xeon).", "levels of the glass in our DFT code, once with HSE06 and twice with dielectric-dependent PBE0 (143 atoms): 357 s on 16 vCPUs (Intel Xeon).", "r²SCAN relaxation of the glass in our DFT code, with no result, 5 runs: 325 to 740 s each on 16 vCPUs (AMD EPYC, Intel Xeon).", "melt and quench of the insulator on the channel with PET-MAD, 10 runs (308 atoms): 948 to 5,772 s each on 16 vCPUs (AMD EPYC).", "r²SCAN relaxation of the stack in our DFT code, 10 runs (404 atoms): 141 to 492 s each on 16 vCPUs (AMD EPYC, Intel Xeon)."]}